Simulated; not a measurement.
{"material": "amorphous Si₆₄C₂₉O₇ at 2.610 g/cm³", "nominal_atomic_percent": {"C": 29.0, "O": 7.0, "Si": 64.0}, "how_its_cells_were_made": "Learned potentials (NEPs) cooled 6 melts of about 100 atoms (starting temperature 3200 to 3600 K) at 7.6 to 130 K/ps, at the stated density. Of several coolings of each, the amorphous one of lowest energy was annealed by the learned potential PET-MAD. The amorphous ones were 6 from the NEP fitted to PBEsol. VASP, in r²SCAN+rVV10 without spin, then relaxed each glass's atoms at 0 K. Springs hindered gas molecules from forming while it was hot, and O from bonding to C or H. The density is an input. So fast a quench leaves far more dangling bonds than a real film has, and the composition may really crystallise or unmix.", "cell": "Number 2 of 6. One cell's values scatter about the glass's.", "atoms_in_the_cell": {"C": 29, "O": 7, "Si": 64}, "structure": {"method": "A learned potential's quench, last relaxed in r²SCAN+rVV10 by our DFT code.", "cubic_cell_side_angstrom": 11.283, "positions_angstrom": {"C": [[11.2, 5.93, 6.41], [4.81, 5.03, 4.14], [5.83, 1.53, 6.67], [0.39, 8.26, 4.57], [7.55, 9.15, 10.22], [3.08, 7.08, 6.14], [4.2, 10.29, 6.13], [7.81, 11.19, 8.12], [1.31, 10.79, 5.3], [5.54, 8.14, 8.03], [6.74, 10.72, 4.27], [1.94, 5.66, 4.08], [7.45, 10.36, 6.86], [4.89, 10.96, 9.33], [9.89, 10.66, 4.52], [2.9, 8.48, 8.5], [8.36, 1.72, 5.81], [9.09, 8.45, 2.52], [7.77, 6.08, 1.55], [7.35, 6.06, 9.65], [2.92, 1.48, 7.42], [4.76, 8.12, 10.85], [5.03, 2.67, 9.47], [1.3, 4.35, 1.29], [10.7, 6.22, 2.55], [7.15, 0.77, 10.99], [9.86, 7.73, 10.88], [7.99, 2.92, 8.76], [9.07, 7.99, 7.9]], "O": [[6.04, 4.62, 7.67], [7.15, 3.67, 0.06], [4.12, 5.76, 8.84], [2.18, 6.97, 1.45], [9.03, 7.13, 5.12], [5.34, 5.54, 11.07], [8.58, 5.31, 7.15]], "Si": [[2.95, 2.02, 3.98], [1.27, 6.84, 5.38], [5.87, 11.13, 0.86], [0.71, 10.6, 1.89], [4.65, 1.26, 8.14], [2.84, 6.66, 7.97], [7.28, 7.88, 2.16], [10.1, 4.53, 3.26], [10.09, 2.25, 6.27], [8.43, 7.58, 9.61], [6.33, 8.89, 0.32], [5.42, 6.69, 9.74], [10.15, 7.53, 3.77], [3.1, 3.96, 0.9], [7.51, 1.62, 7.47], [3.5, 2.33, 10.57], [3.85, 8.49, 3.28], [9.86, 2.33, 8.82], [4.49, 9.12, 9.25], [0.2, 7.02, 10.1], [0.62, 5.73, 8.14], [1.27, 8.92, 9.29], [7.85, 4.74, 2.93], [7.56, 4.74, 8.31], [6.75, 2.69, 5.34], [6.57, 2.74, 2.96], [9.51, 7.01, 1.31], [7.24, 8.54, 7.25], [6.95, 5.31, 0.04], [1.67, 9.55, 3.83], [3.32, 8.15, 0.96], [1.4, 5.05, 10.82], [10.53, 9.31, 7.87], [6.1, 8.93, 3.91], [2.88, 0.28, 5.91], [11.13, 9.66, 5.65], [11.22, 0.75, 4.78], [0.97, 1.45, 2.83], [8.28, 11.1, 5.31], [8.76, 0.44, 0.81], [1.84, 1.64, 9.0], [0.63, 3.61, 9.06], [4.42, 3.67, 2.97], [6.82, 2.5, 10.23], [6.5, 5.05, 4.81], [3.9, 0.12, 10.97], [2.03, 9.94, 0.05], [1.9, 3.91, 4.95], [9.51, 6.61, 6.73], [1.27, 5.87, 2.35], [4.62, 4.13, 8.35], [9.58, 11.17, 8.83], [3.64, 6.35, 4.44], [2.72, 3.34, 7.18], [5.83, 11.03, 5.98], [7.07, 7.29, 5.33], [9.26, 9.71, 10.83], [11.21, 3.18, 1.72], [10.71, 1.65, 0.04], [3.96, 8.63, 6.87], [9.74, 10.19, 2.66], [6.82, 10.79, 9.62], [10.96, 4.24, 5.45], [6.89, 0.46, 2.75]]}}, "density": {"method": "It's an input.", "g_per_cm3": 2.61}, "pressure": {"method": "The static pressure at that density, in r²SCAN+rVV10 by our DFT code.", "known_error": "It was within 1.5 GPa of VASP's in 19 films. It depends on the quench, and isn't a prediction of a deposited film's stress.", "gpa": -3.2}, "thermal_conductivity": {"method": "Calculated by the harmonic theory of Allen and Feldman, in r²SCAN+rVV10 without spin, by our plane-wave PAW DFT code. That relaxed the cell's atoms again at its volume, to 0.003 eV/Å, and found its force constants by perturbation theory, at 500 eV and the k-point (¼, ¼, ¼). They were interpolated to 4×4×4 wavevectors, with the long-ranged forces of the Born charges. A mode's diffusivity sums its couplings to the others by the heat flux, and we gave that sum's delta function a Gaussian's standard deviation of 1.4 meV, which is four spacings of the lower half of the modes. The modes have Bose–Einstein statistics, and the structure is frozen at every temperature. Anharmonicity, the long free paths of sound waves, any electrons' heat and a film's interfaces are left out.", "known_error": "It failed its check, and can read far too low. For 17 films of silicon nitride, silicon and carbon at room temperature, it gave a median 0.7 of the measured value, and 0.4 to 1.0 for eight in ten. It told them apart no better than one constant does. Hydrogenated silicon came out at a third of the measured value, and a bulk diamond-like carbon at under a tenth. Three carbon films read 0.8 to 1.5 at room temperature, and 0.4 to 0.9 at 100 K.", "cautions": ["Some of these results are doubtful; see the notes after them."], "at_300_k_w_per_m_k": 0.904, "along_x_y_and_z_at_300_k_w_per_m_k": [0.884, 0.964, 0.864], "by_temperature_w_per_m_k": {"100 K": 0.43, "150 K": 0.631, "200 K": 0.762, "250 K": 0.847, "300 K": 0.904, "400 K": 0.972, "500 K": 1.01, "600 K": 1.03}, "notes_on_the_results": {"cautions": ["In this cell, halving or doubling the Gaussian changes the value at 100 K by 18%."]}}, "dielectric_response": {"method": "Perturbation theory in r²SCAN+rVV10 by our DFT code, on a shifted 2×2×2 mesh, with the ions' part from the harmonic modes at Γ. One soft mode can dominate that part in a cell.", "known_error": "These weren't checked against measurements, and defect levels in a quenched cell's gap can inflate them. In 16 cells the electronic constant was a median 7% above that of a method in VASP, and the static one 11%.", "electronic_dielectric_constant": 13.0, "static_dielectric_constant": 17.4, "mean_born_charges_e": {"C": -2.97, "O": -2.83, "Si": 1.65}}, "run_times": ["r²SCAN+rVV10 relaxation, perturbation theory with a field and Allen–Feldman sums in our DFT code (100 atoms): 705 s on 16 vCPUs (AMD EPYC)."]}